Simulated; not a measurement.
{"formula": "RuIr4Ga5", "space_group": "P4/mmm", "property": "electric field gradients and quadrupole couplings", "method": {"name": "r²SCAN", "program": "dft", "known_error": "These runs use's own PAW data, which differ from the ground state's."}, "notes": ["The gradients are for atoms at rest. Vzz is the tensor's principal value of largest size. A coupling is the size of eQVzz/h, for the isotope's tabulated quadrupole moment Q (Stone, IAEA, INDC(NDS)-0833, 2021). A site's number counts its element's sites in the structure's order.", "Spin–orbit coupling is left out, which can move the gradients at and beside Ir. In our tests it moved some heavy elements' by next to nothing, and Bi's in Bi₂Se₃ by over half."], "caution": "Some of these results are doubtful; see the notes after them.", "values": {"sites": {"Ru": {"Vzz_1e21_V_per_m2": 4.54, "asymmetry": 0.0, "isotope": "101Ru", "quadrupole_coupling_size_MHz": 50.5, "highest_NQR_line_MHz": 15.2}, "Ir1": {"Vzz_1e21_V_per_m2": -3.37, "asymmetry": 0.0, "Vzz_axis": "along c", "isotope": "191Ir", "quadrupole_coupling_size_MHz": 66.6, "highest_NQR_line_MHz": 33.3}, "Ir2": {"Vzz_1e21_V_per_m2": -1.23, "asymmetry": 0.0, "Vzz_axis": "along c", "isotope": "191Ir", "quadrupole_coupling_size_MHz": 24.3, "highest_NQR_line_MHz": 12.1}, "Ga1": {"Vzz_1e21_V_per_m2": 0.06, "asymmetry": 0.0, "isotope": "69Ga", "quadrupole_coupling_size_MHz": 0.261, "highest_NQR_line_MHz": 0.131}, "Ga2": {"Vzz_1e21_V_per_m2": 0.7, "asymmetry": 0.0, "isotope": "69Ga", "quadrupole_coupling_size_MHz": 2.9, "highest_NQR_line_MHz": 1.45}, "Ga3": {"Vzz_1e21_V_per_m2": 0.09, "asymmetry": 0.0, "isotope": "69Ga", "quadrupole_coupling_size_MHz": 0.364, "highest_NQR_line_MHz": 0.182}}}, "structure": {"cell": {"a": 3.019, "c": 15.07}, "sites": [["Ru", "1a", 0, 0, 0], ["Ir", "2g", 0, 0, 0.2], ["Ir", "2g", 0, 0, 0.4], ["Ga", "1d", 0.5, 0.5, 0.5], ["Ga", "2h", 0.5, 0.5, 0.0945], ["Ga", "2h", 0.5, 0.5, 0.2975]], "relaxed_in": "r²SCAN", "starting_structure": "a calculated one from the Alexandria database"}, "ground_state": {"method": "r²SCAN", "program": "dft", "energy_above_hull_meV_per_atom": 19, "magnetic_order": "none"}, "notes_on_the_results": {"notes": ["At Ir2, a coarser mesh of k-points changes the gradient by 10%.", "By Löwdin's projections in the DFT code, Ir1's d orbitals hold 8.13 electrons, and dxy + dx²−y² − (dxz + dyz)/2 − dz² is 0.00, with z along the axis of Vzz; Ir2's d orbitals hold 8.14 electrons, and dxy + dx²−y² − (dxz + dyz)/2 − dz² is +0.01, with z along the axis of Vzz. These counts move charge from anions to cations, so they compare only between sites with like neighbours, and to about 0.03 electron. A positive imbalance makes Vzz more positive, but uneven p orbitals, which aren't counted, often outweigh it.", "The gradient at Ir1 and Ir2 is less sure than the known error says.", "At Ru, Ga1, Ga2 and Ga3, a coarser mesh of k-points may change the gradient by up to a quarter, or by 0.04 × 10²¹ V/m² where it is small."]}, "run_times": {"this_property": ["r²SCAN single point with electric field gradients (10 atoms, 2,888 k-points): 56 s on 4 vCPUs (Intel Xeon).", "r²SCAN single point with electric field gradients on a coarser k-mesh as a check (10 atoms, 1,350 k-points): 29 s on 4 vCPUs (Intel Xeon).", "r²SCAN single point (10 atoms, 676 k-points): 31 s on 4 vCPUs (AMD EPYC).", "Together these used 7.7 vCPU-minutes."]}}